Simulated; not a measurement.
{"formula": "EuNb2O6", "space_group": "Pnma", "property": "Mössbauer parameters", "of": {"nucleus": "151Eu"}, "method": {"name": "r²SCAN", "program": "dft", "known_error": "In our tests its isomer shifts missed 26 measured ones by 1.3 mm/s on average, of a range of 14."}, "notes": ["The parameters are for atoms at rest. Velocities are for the γ ray of 21.54 keV. The coupling is eQVzz, for the ground level's tabulated quadrupole moment Q of +903 mb (Stone, IAEA, INDC(NDS)-0833, 2021).", "The isomer shift is against EuF₃, from the density at the nucleus by a straight line that is fitted to the measured shifts of 26 sites. It spreads the shifts of Eu(II) about half as widely again as they are measured. For Eu(III) it has held only in oxides and a fluoride. Beside Cl and Br, r²SCAN left that ion partly divalent, and its shift 4 mm/s too low. We haven't compared this nucleus's calculated couplings with measured ones.", "Spin–orbit coupling is left out, which can move the gradients at and beside Eu. In our tests it moved some heavy elements' by next to nothing, and Bi's in Bi₂Se₃ by over half.", "The gradients are those of the magnetic state, whose order, uneven filling of the orbitals or slight distortion can give a site a gradient or an asymmetry that the structure's symmetry forbids.", "The remaining notes are on the crystal's structure and ground state.", "r²SCAN can make the volume of a compound of divalent Eu 5% too small.", "r²SCAN puts europium's filled 4f states too high, so the real gap may be much wider than r²SCAN's.", "r²SCAN can choose the wrong magnetic order, or give one to a crystal that really has none."], "caution": "The crystal's structure or ground state is in some doubt; see the notes after the results.", "structure": {"cell": {"a": 11.141, "b": 7.622, "c": 5.469}, "sites": [["Eu", "4c", 0.0426, 0.25, 0.0434], ["Nb", "8d", 0.1427, 0.5053, 0.5341], ["O", "4c", 0.1458, 0.25, 0.4574], ["O", "4c", 0.3747, 0.25, 0.1462], ["O", "8d", 0.0252, 0.5387, 0.2748], ["O", "8d", 0.2103, 0.0539, 0.8712]], "relaxed_in": "r²SCAN", "starting_structure": "a calculated one from the Materials Project"}, "values": {"sites": {"Eu": {"isomer_shift_mm_per_s": -9.6, "quadrupole_coupling_mm_per_s": 15.75, "Vzz_1e21_V_per_m2": 12.5, "asymmetry": 0.04, "Vzz_axis": "at 65° to its shortest bond (to O)"}}}, "ground_state": {"method": "r²SCAN", "program": "dft", "energy_above_hull_meV_per_atom": 0, "magnetic_order": "antiferromagnetic"}, "notes_on_the_results": {"notes": ["No hyperfine field is given, since in our tests at Eu and Gd its contact part was 3 to 8 times the whole measured field.", "The remaining notes are on the crystal's structure and ground state.", "The crystal's relaxation began in space group P2_1/c with 36 atoms in the primitive cell, and ended within 0.03 Å of the higher symmetry of space group Pnma.", "Learned potentials relaxed some other structures of this formula and put them higher, and DFT didn't calculate them, so one may still be lower."]}, "run_times": {"this_property": ["r²SCAN single point with electric field gradients, 2 runs (36 atoms, spin-polarised): 3.8 min (120 k-points) and 6.0 min (210 k-points) on 16 vCPUs (AMD EPYC)."]}}